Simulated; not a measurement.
{"formula": "NbV3O10", "space_group": "P-4m2", "property": "Seebeck coefficient against doping and temperature", "of": {"carriers": "holes"}, "method": {"name": "Boltzmann equation at a constant relaxation time, on r²SCAN's bands with spin–orbit coupling and without rVV10", "program": "The DFT code and BoltzTraP2 26.3.1", "known_error": "In our only tests with gaps over 1 eV in r²SCAN, on three oxides and TiCoSb, whose gaps reach 2.2 eV, it fell short of all 14 measured coefficients, typically by a third."}, "notes": ["BoltzTraP2 interpolated the bands from 72 k-points that symmetry leaves distinct, and misses further points near the edges by about 1 meV.", "Each mass is that of one parabolic band with as many holes and the same conductivity or Seebeck coefficient.", "The values without an axis are for grains of all orientations side by side.", "While one sign of carrier conducts, the coefficient depends on how the relaxation time changes with energy, and not on its length. The second set of values has scattering in proportion to the density of states, which in doped crystals missed measurements by more, nearly always falling short, and sometimes had the wrong sign.", "The highest power factor is sought among the dopings of 10¹⁷ to 10²¹ per cm³ that give the coefficient the carriers' own sign, and leave the Fermi level within 0.5 eV of the gap.", "Doping only moves the Fermi level in the static crystal's bands, which is crude at 10²¹ per cm³. Phonon drag and polarons are left out, and whether the crystal can be so doped or so heated isn't calculated.", "The remaining notes are on the crystal's structure and ground state.", "The gap in r²SCAN+rVV10 is typically 20 to 30% too narrow, by our tests."], "structure": {"cell": {"a": 6.606, "c": 4.111}, "sites": [["Nb", "1a", 0, 0, 0], ["V", "1b", 0.5, 0.5, 0], ["V", "2g", 0, 0.5, 0.1527], ["O", "2g", 0, 0.5, 0.7663], ["O", "4j", 0.2278, 0, 0.7417], ["O", "4k", 0.2836, 0.5, 0.2299]], "relaxed_in": "r²SCAN+rVV10", "starting_structure": "a calculated one from the Materials Project"}, "values": {"net_doping_per_cm3": [1e+18, 1e+19, 1e+20, 1e+21], "seebeck_coefficient_microvolt_per_K": {"300 K": [605, 408, 217, 71], "600 K": [695, 496, 301, 122], "900 K": [741, 548, 351, 165]}, "seebeck_coefficient_with_scattering_by_density_of_states_microvolt_per_K": {"300 K": [551, 354, 168, 35], "600 K": [638, 440, 245, 70], "900 K": [682, 489, 292, 106]}, "seebeck_coefficient_by_axis_microvolt_per_K": {"a": {"300 K": [607, 410, 219, 74], "600 K": [699, 500, 305, 127], "900 K": [744, 552, 356, 169]}, "c": {"300 K": [599, 402, 211, 60], "600 K": [681, 483, 287, 106], "900 K": [730, 532, 334, 148]}}, "conductivity_over_relaxation_time_1e18_per_ohm_m_s": {"300 K": [0.011, 0.11, 1.1, 10], "600 K": [0.01, 0.1, 1.0, 8.8], "900 K": [0.0086, 0.085, 0.84, 7.4]}, "conductivity_over_relaxation_time_by_axis_1e18_per_ohm_m_s": {"a": {"300 K": [0.013, 0.13, 1.3, 12], "600 K": [0.012, 0.12, 1.2, 10], "900 K": [0.01, 0.1, 0.99, 8.9]}, "c": {"300 K": [0.0087, 0.087, 0.85, 6.8], "600 K": [0.0072, 0.072, 0.7, 5.7], "900 K": [0.0056, 0.056, 0.55, 4.5]}}, "undoped_seebeck_coefficient_microvolt_per_K": {"900 K": -284}, "undoped_seebeck_coefficient_with_scattering_by_density_of_states_microvolt_per_K": {"900 K": -241}, "undoped_seebeck_coefficient_by_axis_microvolt_per_K": {"a": {"900 K": -394}, "c": {"900 K": 960}}, "undoped_conductivity_over_relaxation_time_1e18_per_ohm_m_s": {"900 K": 0.00092}, "undoped_conductivity_over_relaxation_time_by_axis_1e18_per_ohm_m_s": {"a": {"900 K": 0.0013}, "c": {"900 K": 0.00022}}, "undoped_carriers_of_each_sign_per_cm3": {"900 K": 3.9e+16}, "fermi_level_below_the_valence_band_top_eV": {"300 K": [-0.12, -0.06, 0.01, 0.14], "600 K": [-0.29, -0.17, -0.05, 0.11], "900 K": [-0.49, -0.32, -0.13, 0.08]}, "conductivity_mass_in_electron_masses": {"300 K": [2.5, 2.5, 2.5, 2.8], "600 K": [2.8, 2.8, 2.8, 3.2], "900 K": [3.3, 3.3, 3.3, 3.8]}, "seebeck_mass_in_electron_masses": {"300 K": [2.4, 2.4, 2.4, 2.4], "600 K": [2.4, 2.4, 2.4, 2.3], "900 K": [2.4, 2.4, 2.4, 2.3]}, "highest_power_factor_over_relaxation_time_1e10_W_per_m_K2_s": {"300 K": 6.2, "600 K": 14, "900 K": 20}, "doping_at_that_power_factor_per_cm3": {"300 K": 3e+20, "600 K": 6e+20, "900 K": 9e+20}, "seebeck_coefficient_at_that_power_factor_microvolt_per_K": {"300 K": 136, "600 K": 160, "900 K": 170}, "gap_of_these_bands_eV": 1.52}, "ground_state": {"method": "r²SCAN+rVV10", "program": "dft", "energy_above_hull_meV_per_atom": 98, "magnetic_order": "none"}, "notes_on_the_results": {"notes": ["The bands have a gap of 1.52 eV, against a gap of 1.52 eV without spin–orbit coupling.", "Within 0.3 eV of their top, the valence bands have maxima at Γ (one valley).", "The undoped values hang on the gap, and the coefficient above all on the assumption that electrons and holes have the same relaxation time. At 900 K they hold only for a perfect crystal, since a real one's defects can outnumber so few carriers. At 300 and 600 K the gap is too wide for the sums to give them."]}, "run_times": {"this_property": ["r²SCAN single point, 2 runs (14 atoms): 7 s (48 k-points) and 15 s (192 k-points) on 4 vCPUs (AMD EPYC).", "r²SCAN single point with band energies, 2 runs (14 atoms, 48 k-points): 9 s (bands at 3 k-points) and 16 s (bands at 60 k-points) on 4 vCPUs (AMD EPYC).", "r²SCAN+SOC single point with band energies, 2 runs (14 atoms, 48 k-points): 16 s (bands at 33 k-points) and 22 s (bands at 67 k-points) on 16 vCPUs (AMD EPYC).", "BoltzTraP2, band interpolation and Boltzmann transport (14 atoms, 22 bands, 72 irreducible k-points): 7 s on 4 vCPUs (AMD EPYC).", "BoltzTraP2, band interpolation and search for valleys (14 atoms, 22 bands, 72 irreducible k-points): 3 s on 4 vCPUs (AMD EPYC).", "Together these used 14 vCPU-minutes."]}}